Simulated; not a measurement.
{"formula": "PbGe(BO3)2", "space_group": "R-3", "property": "electric field gradients and quadrupole couplings", "method": {"name": "r²SCAN", "program": "dft", "known_error": "In our tests on 74 crystals, 83 quadrupole couplings of various elements lay typically 10% from the measured ones, and within 25% four times in five, though small ones can be far off."}, "notes": ["The gradients are for atoms at rest. Vzz is the tensor's principal value of largest size. A coupling is the size of eQVzz/h, for the isotope's tabulated quadrupole moment Q (Stone, IAEA, INDC(NDS)-0833, 2021).", "Spin–orbit coupling is left out, which can move the gradients at and beside Pb. In our tests it moved some heavy elements' by next to nothing, and Bi's in Bi₂Se₃ by over half.", "We haven't compared a gradient at Pb with measurement, so the known error doesn't cover it.", "The remaining notes are on the crystal's structure and ground state.", "The gap in r²SCAN is typically 20 to 30% too narrow, by our tests.", "With spin–orbit coupling a gap in r²SCAN is usually too narrow, so it needn't be nearer the real one than the gap without."], "caution": "Some of these results are doubtful; see the notes after them.", "structure": {"cell": {"a": 4.8, "c": 16.592}, "sites": [["Pb", "3a", 0, 0, 0], ["Ge", "3b", 0, 0, 0.5], ["B", "6c", 0, 0, 0.2284], ["O", "18f", 0.0202, 0.4186, 0.8997]], "relaxed_in": "r²SCAN", "starting_structure": "a calculated one, made by putting other elements into a structure from the Materials Project or the Crystallography Open Database and relaxing it with the learned potential PET-OMat"}, "values": {"sites": {"Pb": {"Vzz_1e21_V_per_m2": -13.0, "asymmetry": 0.0}, "Ge": {"Vzz_1e21_V_per_m2": 1.07, "asymmetry": 0.0, "isotope": "73Ge", "quadrupole_coupling_size_MHz": 5.08, "highest_NQR_line_MHz": 0.846}, "B": {"Vzz_1e21_V_per_m2": 2.77, "asymmetry": 0.0, "Vzz_axis": "along c", "isotope": "11B", "quadrupole_coupling_size_MHz": 2.72, "highest_NQR_line_MHz": 1.36}, "O": {"Vzz_1e21_V_per_m2": -8.38, "asymmetry": 0.99, "isotope": "17O", "quadrupole_coupling_size_MHz": 5.18, "highest_NQR_line_MHz": 1.37}}}, "ground_state": {"method": "r²SCAN", "program": "dft", "energy_above_hull_meV_per_atom": 26, "magnetic_order": "none"}, "notes_on_the_results": {"notes": ["By Löwdin's projections, B's p orbital along the axis of Vzz holds 0.50 electrons, and the two across it 0.64 each on average. These counts move charge from anions to cations, so they compare only between sites with like neighbours, and to about 0.03 electron. In our tests an imbalance of under 0.2 electron followed the gradient poorly.", "Where the asymmetry is near 1, Vzz's sign and axis say little."]}, "run_times": {"this_property": ["r²SCAN single point with electric field gradients (10 atoms, 432 k-points): 17 s on 4 vCPUs (Intel Xeon).", "r²SCAN single point (10 atoms, 432 k-points): 19 s on 4 vCPUs (Intel Xeon).", "Together these used 2.4 vCPU-minutes."]}}